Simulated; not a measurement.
{"subject": "A step of wet etching: the Si–Si bond of SiF₂–Si on an edge of a ten-atom cage cut from silicon and capped with H, as on a (100) face, attacked in water by HF, with 3 further water molecules", "context": "The cluster is a free molecule that stands for one site of silicon, with no lattice to hold it. The etchant is met in dilute HF. Clusters and etchants are crossed systematically, so this needn't be a workable etch, and one step's rate isn't a film's etch rate.", "cluster_smiles": "F[Si:1]1(F)[SiH]2[SiH2][SiH]3[SiH2][SiH]([SiH2]2)[SiH2][SiH:2]1[SiH2]3", "etchant_smiles": "[FH:3]", "numbered_atoms": "1 is the centre, 2 leaves it, and 3 or an atom like it attacks. Protons on N, O, S and halogens are free to move, so the names are of the starting forms.", "total_charge": 0, "method": {"search": "A learned potential (OrbMol-v2), with a correction for the solvent that we fitted to DFT, searched at random for the complexes, intermediates and saddles, with protons passing directly or by way of the other molecules. It kept only paths on which the named etchant breaks the named bond, though a water may bind the centre too, and which leave the cluster's other bonds whole. So an attack by another of the molecules, on another bond or on a capping group may be faster. Most of that search ran on a quicker network that we taught to copy the potential, which then refined the lowest. All structures are closed shells, so no path by way of radicals, or of the solid's own electrons and holes, was searched.", "structures_and_vibrations": "B3LYP-D4 in PySCF, in a C-PCM continuum of water with SMD's radii (but at least 2 Å for metals), then converged the lowest candidates, followed each saddle downhill to both its ends by relaxations in short steps, and gave the vibrations, by differences of its forces. Its basis is def2-SVP on H to F, and def2-TZVP on heavier atoms without the main groups' f functions, with diffuse functions on N, chalcogens and halogens. Every structure, vibration and energy here is from DFT or beyond. ", "energies": "Final energies are single points by PySCF, in the def2-TZVPD basis with density fitting, in SMD's continuum of water at 25 °C, with SMD18's radii for Br and I and at least 2 Å for each metal. Elements past Kr have def2's scalar-relativistic core potentials, and there is no other relativity, no spin–orbit coupling and no counterpoise correction. The second continuum is C-PCM, with 1.2 times the van der Waals radii (1.32 Å for H, and at least 2.4 Å for metals) and no surface tensions. The values in a vacuum are on the same structures. There most ions with two or more negative charges don't bind their last electrons, which only the basis holds in. CCSD(T) is a composite estimate of its basis limit in a vacuum, with ωB97M-V's solvation energy added: Hartree–Fock in quadruple zeta, MP2's correlation extrapolated from triple and quadruple zeta (both by PySCF), and Psi4's DLPNO-CCSD(T) less its local MP2 in triple zeta, with its normal cut-offs, but for a tight one on pairs and looser ones on triples. The bases are jun-cc-pV(n+d)Z for H, B to F and Al to Cl, cc-pwCVnZ for the d block, and aug-cc-pwCVnZ less its highest diffuse shell for the heavier p block, with core potentials from Cu on. The d block's outer cores and the heavier p block's d shells are correlated, and other cores are frozen. On 14 small reactions of ours, the local approximation was 0.014 eV (0.6% of their mean size) from canonical CCSD(T) on average, and at most 0.04 eV (3%), and bound every complex a little too weakly.", "charges_and_bond_orders": "Charges, Wiberg's bond orders (both in intrinsic atomic orbitals) and frontier levels are ωB97M-V's in SMD. Atoms are numbered by their lines in that point's own structure, and angles are in degrees.", "free_energies": "A free energy adds to each method's energy the zero-point and thermal terms of a rigid rotor and harmonic oscillator, with Grimme's free-rotor entropy for soft modes, at 1 mol/L. Each state is the lowest arrangement that was found for it, with no symmetry number or entropy of conformers, so values are for one bond. Changes of conformer and of hydrogen bonds, the moves of protons away from an intermediate's centre or within the reactants' and products' complexes, and a metal's uptake of water are all taken to be fast.", "barriers_and_rates": "The barrier is the largest rise in free energy along the path, from the separate reactants, their complex, or any intermediate that is reached before that rise's top. B3LYP-D4, with estimated thermal terms, judges which minima off the path are so reached. But where such a minimum seemed deep enough to raise the barrier, and its way in lay within about 30 kJ/mol of that top, ωB97M-V at 25 °C settles it for all methods. Every method's barrier is along the path that is lowest by ωB97M-V, which needn't be its own lowest. Rates are Eyring's, with no tunnelling or recrossing. The continuum is that of pure water at 25 °C at every temperature, which is a rough stand-in for a hot or concentrated bath, and its own entropy is counted in the energy. Bringing molecules together costs a gas's entropy here, so a barrier from the separate reactants probably grows too fast with temperature, by roughly 15 kJ/mol in 100 K, and these rates give no reliable activation energy."}, "known_errors": "These calculations missed their check against measurements, in every method. On 31 measured rates of molecules in water, ωB97M-V's barriers are 13 kJ/mol (17%) off on average, which is over a hundredfold in rate. It orders 49 of 53 clearly different pairs of molecules' rates rightly, but its differences are about as far off as the measured ones are large. Against 19 etch rates of Si, Ge and their compounds, each taken as one site's barrier, it's 27 kJ/mol (30%) off, and orders only 16 of 21 clear pairs rightly, so it doesn't predict selectivities. Its 22 activation energies are 30 kJ/mol (51%) too low on average. No molecule tested an oxidation, fluoride's attack on Si, or any bond of Si or Ge but Si–O, and nothing tested HfO₂, ZrO₂, a low-k film or any III–V compound but AlN. For Si–Si and Si–H bonds, ωB97M-V's barriers are 4 kJ/mol (5%) off on average against five etch rates of silicon, in baths with no oxidant. In our own tests, three new searches in place of the one, with an earlier and less thorough way of following them up, moved 102 barriers by 4 kJ/mol (6%) on average, 13 of them by over 10, and by at most 26. Converging and vibrating the structures again in a triple-zeta basis on every atom moved 21 smaller cases' barriers by 1.2 kJ/mol (1.4%) on average, and by at most 4. The forces leave out the grid's response. Adding it, on a finer grid, moved 34 structures' free energies by 0.3 kJ/mol on average (0.4% of a typical barrier), and by at most 3.", "separate_reactants": {"about": "The zero of every level is the cluster alone at 1 mol/L, and the etchant together with its waters at 1 mol/L, each in the continuum.", "cluster": {"centre": "Si2", "centre's_charge": 1.21, "centre's_neighbours": [{"atoms": "Si2–Si11", "group": "SiH(Si)(Si), which leaves", "length_ang": 2.346, "bond_order": 0.93, "charge": -0.04}, {"atoms": "Si2–F1", "group": "F", "length_ang": 1.63, "bond_order": 0.63, "charge": -0.58, "hydrogen_bonds_accepted": 0, "angle_from_the_leaving_atom": 110}, {"atoms": "Si2–F3", "group": "F", "length_ang": 1.63, "bond_order": 0.63, "charge": -0.58, "hydrogen_bonds_accepted": 0, "angle_from_the_leaving_atom": 110}, {"atoms": "Si2–Si4", "group": "SiH(Si)(Si)", "length_ang": 2.348, "bond_order": 0.93, "charge": -0.04, "angle_from_the_leaving_atom": 115}], "highest_filled_eV": -9.272, "lowest_empty_eV": 0.209}, "etchant_with_its_waters": {"molecules": "HF + 3 H₂O", "highest_filled_eV": -11.694}}, "mechanism": "associative: the centre takes a new group, and the bond breaks afterwards", "lowest_path_found": [{"point": "saddle 1", "what": "Between the two ends of its descents, Si2–F13 forms and H31 moves from F13 to O15.", "unstable_mode_per_cm": "173i", "that_mode_mostly_changes": ["Si2–F13", "F13–H31", "O15–H31"], "free_energy_at_25_C_kJ_per_mol": {"ωB97M-V": 27.9, "PBE0-D3(BJ)": 37.5, "r²SCAN-D4": 30.9, "LC-ωPBE-D3(BJ)": 32.0, "ωB97M-V in C-PCM": 39.2}, "energy_without_thermal_terms_by_ωB97M-V_kJ_per_mol": -22.7, "centre": "Si2", "centre's_charge": 1.19, "centre's_neighbours": [{"atoms": "Si2–Si11", "group": "SiH(Si)(Si), which leaves", "length_ang": 2.344, "bond_order": 0.93, "charge": -0.01}, {"atoms": "Si2–F1", "group": "F", "length_ang": 1.638, "bond_order": 0.62, "charge": -0.57, "hydrogen_bonds_accepted": 1, "angle_from_the_leaving_atom": 118}, {"atoms": "Si2–F3", "group": "F", "length_ang": 1.666, "bond_order": 0.56, "charge": -0.61, "hydrogen_bonds_accepted": 0, "angle_from_the_leaving_atom": 101}, {"atoms": "Si2–Si4", "group": "SiH(Si)(Si)", "length_ang": 2.343, "bond_order": 0.93, "charge": 0.0, "angle_from_the_leaving_atom": 116}, {"atoms": "Si2–F13", "group": "F", "length_ang": 2.394, "bond_order": 0.15, "charge": -0.61, "hydrogen_bonds_accepted": 1, "angle_from_the_leaving_atom": 82}], "other_changing_bonds": [{"atoms": "F13–H31", "length_ang": 1.203, "bond_order": 0.35}, {"atoms": "O15–H31", "length_ang": 1.149, "bond_order": 0.48}]}, {"point": "intermediate 1", "what": "an adduct", "molecules": "Si₁₀H₁₄F₃⁻ + H₃O⁺ + 2 H₂O", "free_energy_at_25_C_kJ_per_mol": {"ωB97M-V": 16.8, "PBE0-D3(BJ)": 26.3, "r²SCAN-D4": 19.9, "LC-ωPBE-D3(BJ)": 20.9, "ωB97M-V in C-PCM": 33.8}, "energy_without_thermal_terms_by_ωB97M-V_kJ_per_mol": -43.8, "centre": "Si2", "centre's_charge": 1.25, "centre's_neighbours": [{"atoms": "Si2–Si11", "group": "SiH(Si)(Si), which leaves", "length_ang": 2.356, "bond_order": 0.9, "charge": -0.04}, {"atoms": "Si2–F1", "group": "F", "length_ang": 1.729, "bond_order": 0.48, "charge": -0.65, "hydrogen_bonds_accepted": 0, "angle_from_the_leaving_atom": 93}, {"atoms": "Si2–F3", "group": "F", "length_ang": 1.671, "bond_order": 0.58, "charge": -0.57, "hydrogen_bonds_accepted": 1, "angle_from_the_leaving_atom": 123}, {"atoms": "Si2–Si4", "group": "SiH(Si)(Si)", "length_ang": 2.354, "bond_order": 0.9, "charge": -0.02, "angle_from_the_leaving_atom": 115}, {"atoms": "Si2–F13", "group": "F", "length_ang": 1.829, "bond_order": 0.39, "charge": -0.61, "hydrogen_bonds_accepted": 1, "angle_from_the_leaving_atom": 90}]}, {"point": "saddle 2", "what": "Between the two ends of its descents, Si2–Si11 breaks, H34 moves from O15 to O16 and H37 moves from O16 to Si11.", "unstable_mode_per_cm": "384i", "that_mode_mostly_changes": ["O15–H34", "O16–H34"], "free_energy_at_25_C_kJ_per_mol": {"ωB97M-V": 58.2, "PBE0-D3(BJ)": 66.5, "r²SCAN-D4": 53.6, "LC-ωPBE-D3(BJ)": 85.6, "ωB97M-V in C-PCM": 73.7}, "energy_without_thermal_terms_by_ωB97M-V_kJ_per_mol": 15.5, "centre": "Si2", "centre's_charge": 1.69, "centre's_neighbours": [{"atoms": "Si2–Si11", "group": "SiH(Si)(Si), which leaves", "length_ang": 4.415, "bond_order": 0, "charge": -0.4}, {"atoms": "Si2–F1", "group": "F", "length_ang": 1.609, "bond_order": 0.65, "charge": -0.57, "hydrogen_bonds_accepted": 0, "angle_from_the_leaving_atom": 167}, {"atoms": "Si2–F3", "group": "F", "length_ang": 1.608, "bond_order": 0.64, "charge": -0.57, "hydrogen_bonds_accepted": 0, "angle_from_the_leaving_atom": 73}, {"atoms": "Si2–Si4", "group": "SiH(Si)(Si)", "length_ang": 2.324, "bond_order": 0.93, "charge": -0.07, "angle_from_the_leaving_atom": 81}, {"atoms": "Si2–F13", "group": "F", "length_ang": 1.608, "bond_order": 0.64, "charge": -0.57, "hydrogen_bonds_accepted": 0, "angle_from_the_leaving_atom": 66}], "other_changing_bonds": [{"atoms": "Si11–H37", "length_ang": 2.2, "bond_order": 0.19}, {"atoms": "O15–H34", "length_ang": 1.248, "bond_order": 0.38}, {"atoms": "O16–H34", "length_ang": 1.171, "bond_order": 0.45}, {"atoms": "O16–H37", "length_ang": 1.03, "bond_order": 0.67}], "other_imaginary_modes_counted_as_real_per_cm": ["58i"]}, {"point": "the products' complex", "molecules": "Si₁₀H₁₇OF₃ + 2 H₂O", "free_energy_at_25_C_kJ_per_mol": {"ωB97M-V": -82.9, "PBE0-D3(BJ)": -50.3, "r²SCAN-D4": -73.5, "LC-ωPBE-D3(BJ)": -64.2, "ωB97M-V in C-PCM": -73.0}, "energy_without_thermal_terms_by_ωB97M-V_kJ_per_mol": -136.6, "centre": "Si2", "centre's_charge": 1.68, "centre's_neighbours": [{"atoms": "Si2–Si11", "group": "SiH₂(Si)(Si), which leaves", "length_ang": 4.679, "bond_order": 0, "charge": 0.23}, {"atoms": "Si2–F1", "group": "F", "length_ang": 1.639, "bond_order": 0.6, "charge": -0.6, "hydrogen_bonds_accepted": 0}, {"atoms": "Si2–F3", "group": "F", "length_ang": 1.71, "bond_order": 0.48, "charge": -0.62, "hydrogen_bonds_accepted": 0}, {"atoms": "Si2–Si4", "group": "SiH(Si)(Si)", "length_ang": 2.337, "bond_order": 0.88, "charge": -0.05}, {"atoms": "Si2–F13", "group": "F", "length_ang": 1.7, "bond_order": 0.51, "charge": -0.64, "hydrogen_bonds_accepted": 0}, {"atoms": "Si2–O15", "group": "OH₂", "length_ang": 1.74, "bond_order": 0.57, "charge": -0.71, "hydrogen_bonds_accepted": 0}]}], "barrier": {"at_25_C_kJ_per_mol": {"ωB97M-V": 58.2, "PBE0-D3(BJ)": 66.5, "r²SCAN-D4": 53.6, "LC-ωPBE-D3(BJ)": 85.6, "ωB97M-V in C-PCM": 73.7}, "range_over_the_methods_kJ_per_mol": 32.0, "that_range_as_percent_of_ωB97M-V's_barrier": 55, "by_ωB97M-V_it_runs": "from the separate reactants to saddle 2", "its_parts_by_ωB97M-V_kJ_per_mol": {"energy_in_a_vacuum": 34.6, "the_continuum": -19.1, "zero_point_energy": -6.1, "thermal_enthalpy": 2.9, "minus_T_times_entropy": 45.9}, "the_same_rise_by_the_structures'_B3LYP-D4_kJ_per_mol": 93.8}, "rates": [{"celsius": 25, "barrier_by_ωB97M-V_kJ_per_mol": 58.2, "log10_of_the_rate_per_second_with_1_mol_per_L_of_etchant": {"ωB97M-V": 2.6, "PBE0-D3(BJ)": 1.1, "r²SCAN-D4": 3.4, "LC-ωPBE-D3(BJ)": -2.2, "ωB97M-V in C-PCM": -0.1}, "log10_of_the_dilute_rate_constant_from_the_separate_reactants_by_ωB97M-V_L_per_mol_s": 2.6}, {"celsius": 80, "barrier_by_ωB97M-V_kJ_per_mol": 67.9, "log10_of_the_rate_per_second_with_1_mol_per_L_of_etchant": {"ωB97M-V": 2.8, "PBE0-D3(BJ)": 1.6, "r²SCAN-D4": 3.5, "LC-ωPBE-D3(BJ)": -1.2, "ωB97M-V in C-PCM": 0.5}}], "no_reactants'_complex": "By ωB97M-V at 25 °C, the lowest that was found lies above both the separate reactants and a saddle or held point that leads on from it, so it's left out, and the path starts from the separate reactants.", "net_reaction": {"about": "That bond's reaction with the neutral reagent, between separate molecules in the continuum with no explicit water, each at 1 mol/L but for water, which is pure. Against eight measured equilibria, ωB97M-V's net reactions are 28 kJ/mol (109%) too favourable for the four in which HF replaces a borate's OH, and 6 (47%) off on average for the rest. Against the NBS tables (Wagman et al., J. Phys. Chem. Ref. Data 11, Suppl. 2, 1982), ωB97M-V in SMD hydrates a lone HF 14 kJ/mol (43%) too weakly, and a water 4 kJ/mol (16%) too strongly, which by itself makes the side with HF too high.", "smiles": "F + F[Si]1(F)[SiH]2[SiH2][SiH]3[SiH2][SiH]([SiH2]2)[SiH2][SiH]1[SiH2]3 >> F[Si](F)(F)[SiH]1[SiH2][SiH]2[SiH2][SiH2][SiH2][SiH]([SiH2]2)[SiH2]1", "free_energy_at_25_C_kJ_per_mol": {"ωB97M-V": -110.4, "PBE0-D3(BJ)": -89.3, "r²SCAN-D4": -107.3, "LC-ωPBE-D3(BJ)": -92.9, "CCSD(T)": -105.7, "ωB97M-V in C-PCM": -110.5}, "energy_without_thermal_terms_by_ωB97M-V_kJ_per_mol": -141.5}, "other_saddles_or_held_points": {"about": "These are the structures' own B3LYP-D4 energies, with no thermal terms, above the separate reactants. None is on the paths above.", "list": [{"between": ["intermediate 1", "an intermediate with the bond broken and a new group on the centre"], "is_a_saddle": true, "energy_kJ_per_mol": 36.8, "changing_bonds_ang": ["Si–Si 3.07"]}]}, "starts_in_the_search": 8859, "doubts": ["Some of these results are doubtful; see the notes after them."], "series": ["A bond on an edge of a ten-atom cage cut from silicon and capped with H, as on a (100) face, in which what changes is the centre's groups", "Si–Si bonds of a centre with F in cages cut from silicon, in which what changes is the site", "SiF₂–Si on an edge of a ten-atom cage cut from silicon and capped with H, as on a (100) face with each etchant"], "structures_ang": {"the separate cluster": ["F -0.947 2.317 -2.902", "Si 0.099 1.956 -1.706", "F 1.223 3.128 -1.841", "Si 1.082 -0.136 -2.120", "Si -0.638 -1.732 -2.007", "Si -1.687 -1.630 0.091", "Si -0.101 -2.027 1.776", "Si 1.587 -0.398 1.684", "Si 2.649 -0.502 -0.408", "Si 0.638 1.725 2.015", "Si -0.984 2.141 0.367", "Si -2.651 0.487 0.412", "H 1.729 -0.119 -3.462", "H -0.054 -3.086 -2.210", "H -1.624 -1.478 -3.092", "H -2.758 -2.667 0.150", "H 0.496 -3.379 1.594", "H -0.765 -1.987 3.108", "H 2.594 -0.653 2.754", "H 3.726 0.521 -0.493", "H 3.261 -1.846 -0.592", "H 1.689 2.777 1.952", "H -0.007 1.783 3.355", "H -1.562 3.508 0.496", "H -3.341 0.531 1.730", "H -3.653 0.766 -0.652"], "saddle 1": ["F -2.367 -1.149 -1.829", "Si -0.812 -1.197 -1.316", "F -0.553 -2.798 -1.699", "Si 0.831 -0.159 -2.624", "Si 2.684 -1.587 -2.375", "Si 3.221 -1.790 -0.093", "Si 3.770 0.345 0.720", "Si 1.921 1.777 0.502", "Si 1.415 1.948 -1.784", "Si 0.181 0.888 1.801", "Si -0.422 -1.226 0.995", "Si 1.447 -2.638 1.200", "F -1.409 1.078 -0.870", "O -4.421 -1.147 0.255", "O -3.577 1.352 -0.003", "O -3.697 2.646 2.307", "H 0.410 -0.097 -4.054", "H 2.397 -2.926 -2.960", "H 3.871 -1.027 -3.081", "H 4.402 -2.693 0.051", "H 4.929 0.889 -0.042", "H 4.172 0.249 2.151", "H 2.290 3.125 1.030", "H 0.382 2.979 -2.059", "H 2.665 2.383 -2.474", "H 0.712 0.716 3.186", "H -0.972 1.817 1.891", "H -1.593 -1.793 1.725", "H 1.110 -4.022 0.766", "H 1.898 -2.704 2.619", "H -2.508 1.235 -0.408", "H -4.036 -1.571 1.039", "H -3.921 -1.517 -0.492", "H -3.588 1.848 0.869", "H -3.936 0.430 0.166", "H -2.810 2.802 2.673", "H -4.088 3.531 2.218"], "intermediate 1": ["F 0.655 -2.825 -0.329", "Si 1.183 -1.195 -0.097", "F 2.582 -1.796 0.591", "Si 1.036 -0.679 -2.389", "Si -0.783 -1.892 -3.241", "Si -2.721 -1.388 -2.009", "Si -3.155 0.907 -2.259", "Si -1.361 2.154 -1.398", "Si 0.570 1.608 -2.622", "Si -1.148 1.661 0.889", "Si -0.715 -0.626 1.177", "Si -2.518 -1.839 0.290", "F 1.900 0.456 0.225", "O 3.880 -1.111 2.961", "O 2.765 1.141 2.523", "O 0.889 1.430 4.249", "H 2.281 -1.029 -3.137", "H -0.514 -3.356 -3.203", "H -1.049 -1.530 -4.664", "H -3.873 -2.162 -2.562", "H -4.412 1.268 -1.542", "H -3.353 1.232 -3.700", "H -1.656 3.609 -1.563", "H 0.315 1.952 -4.052", "H 1.718 2.441 -2.169", "H -2.425 2.044 1.561", "H -0.071 2.495 1.490", "H -0.551 -0.933 2.631", "H -3.801 -1.446 0.942", "H -2.340 -3.300 0.515", "H 2.385 0.951 1.609", "H 3.564 -1.542 2.142", "H 4.849 -1.116 2.900", "H 1.988 1.261 3.185", "H 3.271 0.280 2.779", "H 0.334 2.202 4.049", "H 0.279 0.674 4.229"], "saddle 2": ["F 4.498 0.602 0.274", "Si 2.912 0.340 0.349", "F 2.735 -1.109 -0.323", "Si 1.697 2.047 -0.658", "Si 0.549 1.143 -2.508", "Si -1.746 0.811 -2.165", "Si -2.593 2.744 -1.141", "Si -1.791 2.826 1.061", "Si 0.512 3.261 0.979", "Si -2.288 0.816 2.171", "Si -1.170 -1.059 1.283", "Si -2.189 -1.079 -0.842", "F 2.649 0.092 1.916", "O 1.091 -3.141 -1.713", "O 1.966 -4.202 0.539", "O 1.428 -2.650 2.313", "H 2.804 2.905 -1.169", "H 0.756 2.121 -3.614", "H 1.240 -0.119 -2.890", "H -2.343 0.672 -3.529", "H -4.083 2.689 -1.125", "H -2.203 3.964 -1.904", "H -2.395 4.003 1.759", "H 1.173 3.014 2.290", "H 0.737 4.692 0.628", "H -3.786 0.754 2.169", "H -1.923 1.051 3.604", "H -2.115 -2.089 1.891", "H -1.722 -2.245 -1.666", "H -3.682 -1.205 -0.857", "H 1.522 -5.051 0.701", "H 0.128 -3.009 -1.726", "H 1.460 -2.242 -1.692", "H 1.701 -3.402 1.459", "H 1.596 -3.838 -0.326", "H 2.189 -2.074 2.507", "H 0.687 -2.032 1.953"], "the products' complex": ["F -1.411 -0.655 -2.631", "Si -1.397 -1.201 -1.086", "F 0.074 -0.389 -0.770", "Si -2.433 0.035 0.606", "Si -1.247 -0.078 2.625", "Si 0.779 1.106 2.637", "Si 0.447 3.329 1.977", "Si -0.467 3.346 -0.180", "Si -2.550 2.268 -0.110", "Si 1.044 2.432 -1.736", "Si 2.713 1.024 -0.860", "Si 2.421 0.106 1.287", "F -2.772 -2.160 -1.363", "O 2.011 -3.004 -1.167", "O -0.499 -2.685 -0.947", "O -1.519 -5.002 -1.283", "H -3.826 -0.432 0.862", "H -0.975 -1.501 2.977", "H -2.107 0.480 3.708", "H 1.289 1.086 4.041", "H -0.473 4.019 2.925", "H 1.747 4.058 1.996", "H -0.717 4.763 -0.585", "H -3.424 3.038 0.821", "H -3.187 2.329 -1.457", "H 0.307 1.748 -2.830", "H 1.743 3.594 -2.361", "H 3.971 1.828 -0.811", "H 2.166 -1.357 1.199", "H 3.719 0.260 2.007", "H 2.399 -2.356 -1.780", "H 2.462 -2.840 -0.322", "H 0.529 -2.749 -1.002", "H -0.931 -3.605 -1.099", "H 2.965 -0.084 -1.826", "H -0.827 -5.681 -1.350", "H -2.020 -5.072 -2.113"]}, "notes_on_the_results": {"doubts": ["The structures' own method gives a barrier 36 kJ/mol higher, so ωB97M-V's own saddle may lie elsewhere."]}, "run_times": ["search by a learned potential (OrbMol-v2) plus a model of solvation (37 atoms): 902 s on 32 vCPUs (AMD EPYC).", "convergence of saddles, with the descents to their ends, by B3LYP-D4 in C-PCM water, in PySCF, 4 runs (37 atoms): 2,055 to 3,560 s each on 32 vCPUs (AMD EPYC, Intel Xeon).", "relaxation of the lowest candidates by B3LYP-D4 in C-PCM water, in PySCF, 4 runs (37 atoms): 606 to 1,300 s each on 32 vCPUs (AMD EPYC, Intel Xeon).", "vibrations by B3LYP-D4 in C-PCM water, in PySCF, 14 runs (26 to 37 atoms): 917 to 1,965 s each on 32 vCPUs (AMD EPYC, Intel Xeon).", "def2-TZVPD single points in PySCF, in four functionals in SMD water, and in ωB97M-V also in C-PCM and a vacuum, 7 runs (37 atoms): 786 to 1,251 s each on 16 vCPUs (AMD EPYC, Intel Xeon).", "search by a learned potential (OrbMol-v2) plus a model of solvation, 4 runs (11 to 28 atoms): 50 to 478 s each on 16 vCPUs (AMD EPYC, Intel Xeon).", "relaxation of the lowest candidates by B3LYP-D4 in C-PCM water, in PySCF, 2 runs (26 to 28 atoms): 85 to 755 s each on 16 vCPUs (AMD EPYC).", "relaxation of the lowest candidates by B3LYP-D4 in C-PCM water, in PySCF, 6 runs (2 to 11 atoms): 12 to 117 s each on 4 vCPUs (AMD EPYC, Intel Xeon).", "vibrations by B3LYP-D4 in C-PCM water, in PySCF, 3 runs (2 to 11 atoms): 7 to 113 s each on 4 vCPUs (AMD EPYC, Intel Xeon).", "def2-TZVPD single points in PySCF, in four functionals in SMD water, and in ωB97M-V also in C-PCM and a vacuum, 3 runs (2 to 11 atoms): 11 to 86 s each on 4 vCPUs (AMD EPYC, Intel Xeon).", "search by a learned potential (OrbMol-v2) plus a model of solvation (2 atoms): 11 s on 4 vCPUs (AMD EPYC).", "def2-TZVPD single points in PySCF, in four functionals in SMD water, and in ωB97M-V also in C-PCM and a vacuum, 2 runs (26 to 28 atoms): 649 to 840 s each on 8 vCPUs (AMD EPYC, Intel Xeon)."]}